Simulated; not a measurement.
{"formula": "Ba2ZnGe2O7", "space_group": "P-42_1m", "property": "Raman spectrum", "method": {"name": "harmonic modes at Γ, from force constants, Born charges and Raman tensors by perturbation theory in r²SCAN, with Placzek's formula for a powder's areas at 532 nm and 300 K, off resonance", "program": "The DFT code, with our own scripts for the modes, their symmetries and their areas", "known_error": "In our tests on 40 insulators, half of 110 measured Raman lines were met within 1.4%, and nine in ten within 7%; the line of largest area was the one that is measured strongest in 8 of 10 crystals (whose spectra we took from memory), and no efficiency was set against a measured one."}, "notes": ["Strongest means of largest area. Widths aren't calculated, and a narrow line may stand taller.", "Only a few kinds of bond are examined in naming a mode's motion, so it may also stretch others.", "The remaining notes are on the crystal's structure and ground state.", "The gap in r²SCAN is typically 20 to 30% too narrow, by our tests."], "caution": "Some of these results are doubtful; see the notes after them.", "structure": {"cell": {"a": 8.364, "c": 5.574}, "sites": [["Ba", "4e", 0.1652, 0.6652, 0.4924], ["Zn", "2a", 0, 0, 0], ["Ge", "4e", 0.3587, 0.8587, 0.0387], ["O", "2c", 0, 0.5, 0.8421], ["O", "4e", 0.3614, 0.8614, 0.7295], ["O", "8f", 0.0798, 0.183, 0.8134]], "relaxed_in": "r²SCAN", "starting_structure": "a calculated one from the Materials Project"}, "values": {"lines_allowed_by_symmetry": 45, "strongest_line_cm-1": 762, "strongest_line_percent_of_area": 33, "strongest_line_efficiency_1e-9_per_cm_per_sr": 85, "total_efficiency_1e-9_per_cm_per_sr": 260, "lines": [{"frequency_cm-1": 54, "symmetry": "B1", "area_percent_of_strongest": 6, "kinetic_energy_and_motion": "Ba 94%"}, {"frequency_cm-1": 67, "symmetry": "E", "area_percent_of_strongest": "<1", "kinetic_energy_and_motion": "Ba 60%, O 22%"}, {"frequency_cm-1": 91, "symmetry": "A1", "area_percent_of_strongest": 1, "kinetic_energy_and_motion": "Ba 97%"}, {"frequency_cm-1": 92, "symmetry": "E", "area_percent_of_strongest": "<1", "kinetic_energy_and_motion": "Ba 65%, Ge 18%"}, {"frequency_cm-1": 103, "symmetry": "E", "area_percent_of_strongest": 4, "kinetic_energy_and_motion": "Ba 42%, O 22%, Zn 19%"}, {"frequency_cm-1": 106, "symmetry": "A1", "area_percent_of_strongest": 3, "kinetic_energy_and_motion": "Ba 83%"}, {"frequency_cm-1": 112, "symmetry": "E", "area_percent_of_strongest": 8, "kinetic_energy_and_motion": "Ba 40%, Ge 32%, Zn 17%"}, {"frequency_cm-1": 115, "symmetry": "B1", "area_percent_of_strongest": 2, "kinetic_energy_and_motion": "Zn 78%, O 20%"}, {"frequency_cm-1": 125, "symmetry": "B2", "area_percent_of_strongest": "<1", "kinetic_energy_and_motion": "Zn 47%, Ba 42%"}, {"frequency_cm-1": 131, "symmetry": "B1", "area_percent_of_strongest": 6, "kinetic_energy_and_motion": "O 46%, Ge 46%; turns Ge₂O₇ groups"}, {"frequency_cm-1": 148, "symmetry": "B2", "area_percent_of_strongest": "<1", "kinetic_energy_and_motion": "Ba 72%, Zn 19%"}, {"frequency_cm-1": 150, "symmetry": "A1", "area_percent_of_strongest": 1, "kinetic_energy_and_motion": "Ge 61%, O 35%; shifts Ge₂O₇ groups"}, {"frequency_cm-1": 153, "symmetry": "E", "area_percent_of_strongest": 4, "kinetic_energy_and_motion": "O 62%, Ba 18%"}, {"frequency_cm-1": 161, "symmetry": "E", "area_percent_of_strongest": 2, "kinetic_energy_and_motion": "Ge 41%, O 39%, Ba 19%; turns Ge₂O₇ groups"}, {"frequency_cm-1": 168, "symmetry": "B2", "area_percent_of_strongest": 1, "kinetic_energy_and_motion": "Ba 36%, Ge 33%, O 19%"}, {"frequency_cm-1": 179, "symmetry": "E", "area_percent_of_strongest": 6, "kinetic_energy_and_motion": "O 52%, Zn 32%"}, {"frequency_cm-1": 206, "symmetry": "A1", "area_percent_of_strongest": 2, "kinetic_energy_and_motion": "O 50%, Ge 34%, Ba 15%; bends Ge₂O₇ groups"}, {"frequency_cm-1": 211, "symmetry": "E", "area_percent_of_strongest": "<1", "kinetic_energy_and_motion": "Zn 60%, O 22%"}, {"frequency_cm-1": 227, "symmetry": "B2", "area_percent_of_strongest": 2, "kinetic_energy_and_motion": "Ge 52%, O 47%; bends Ge₂O₇ groups"}, {"frequency_cm-1": 232, "symmetry": "B1", "area_percent_of_strongest": 3, "kinetic_energy_and_motion": "O 98%; bends Ge₂O₇ groups"}, {"frequency_cm-1": 242, "symmetry": "A1", "area_percent_of_strongest": "<1", "kinetic_energy_and_motion": "O 99%; bends Ge₂O₇ groups"}, {"frequency_cm-1": 252, "symmetry": "E", "area_percent_of_strongest": 73, "kinetic_energy_and_motion": "O 85%; bends Ge₂O₇ groups"}, {"frequency_cm-1": 269, "symmetry": "E", "area_percent_of_strongest": 2, "kinetic_energy_and_motion": "O 78%, Zn 15%; bends Ge₂O₇ groups"}, {"frequency_cm-1": 278, "symmetry": "B2", "area_percent_of_strongest": "<1", "kinetic_energy_and_motion": "O 85%; bends Ge₂O₇ groups"}, {"frequency_cm-1": 302, "symmetry": "B1", "area_percent_of_strongest": 6, "kinetic_energy_and_motion": "O 65%, Ge 33%; bends Ge₂O₇ groups"}, {"frequency_cm-1": 307, "symmetry": "E", "area_percent_of_strongest": 3, "kinetic_energy_and_motion": "O 76%, Ge 23%; bends Ge₂O₇ groups"}, {"frequency_cm-1": 360, "symmetry": "A1", "area_percent_of_strongest": 3, "kinetic_energy_and_motion": "O 65%, Ge 35%; bends Ge₂O₇ groups"}, {"frequency_cm-1": 369, "symmetry": "B1", "area_percent_of_strongest": 1, "kinetic_energy_and_motion": "O 84%; bends Ge₂O₇ groups"}, {"frequency_cm-1": 399, "symmetry": "E", "area_percent_of_strongest": "<1", "kinetic_energy_and_motion": "O 88%; bends Ge₂O₇ groups"}, {"frequency_cm-1": 401, "symmetry": "B2", "area_percent_of_strongest": "<1", "kinetic_energy_and_motion": "O 92%; bends Ge₂O₇ groups"}, {"frequency_cm-1": 411, "symmetry": "E", "area_percent_of_strongest": "<1", "kinetic_energy_and_motion": "O 82%; stretches Zn–O"}, {"frequency_cm-1": 443, "symmetry": "A1", "area_percent_of_strongest": "<1", "kinetic_energy_and_motion": "O 83%, Ge 17%"}, {"frequency_cm-1": 451, "symmetry": "B2", "area_percent_of_strongest": 1, "kinetic_energy_and_motion": "O 73%, Ge 22%; bends Ge₂O₇ groups"}, {"frequency_cm-1": 466, "symmetry": "E", "area_percent_of_strongest": 1, "kinetic_energy_and_motion": "O 81%; bends Ge₂O₇ groups"}, {"frequency_cm-1": 485, "symmetry": "B2", "area_percent_of_strongest": "<1", "kinetic_energy_and_motion": "O 73%, Ge 25%; stretches Ge–O symmetrically"}, {"frequency_cm-1": 500, "symmetry": "A1", "area_percent_of_strongest": 36, "kinetic_energy_and_motion": "O 81%, Ge 19%"}, {"frequency_cm-1": 690, "symmetry": "E", "area_percent_of_strongest": "<1", "kinetic_energy_and_motion": "O 91%; stretches Ge–O"}, {"frequency_cm-1": 694, "symmetry": "E", "area_percent_of_strongest": 2, "kinetic_energy_and_motion": "O 82%, Ge 18%; stretches Ge–O antisymmetrically"}, {"frequency_cm-1": 706, "symmetry": "B1", "area_percent_of_strongest": 2, "kinetic_energy_and_motion": "O 84%, Ge 16%; stretches Ge–O antisymmetrically"}, {"frequency_cm-1": 755, "symmetry": "B2", "area_percent_of_strongest": 2, "kinetic_energy_and_motion": "O 92%; stretches Ge–O"}, {"frequency_cm-1": 761, "symmetry": "E", "area_percent_of_strongest": "<1", "kinetic_energy_and_motion": "O 81%, Ge 19%; stretches Ge–O antisymmetrically"}, {"frequency_cm-1": 762, "symmetry": "A1", "area_percent_of_strongest": 100, "kinetic_energy_and_motion": "O 97%; stretches Ge–O symmetrically"}, {"frequency_cm-1": 765, "symmetry": "B2", "area_percent_of_strongest": "<1", "kinetic_energy_and_motion": "O 82%, Ge 18%; stretches Ge–O antisymmetrically"}, {"frequency_cm-1": 778, "symmetry": "A1", "area_percent_of_strongest": 9, "kinetic_energy_and_motion": "O 81%, Ge 19%; stretches Ge–O antisymmetrically"}, {"frequency_cm-1": 837, "symmetry": "E", "area_percent_of_strongest": "<1", "kinetic_energy_and_motion": "O 96%; stretches Ge–O antisymmetrically"}], "optical_modes_by_where_symmetry_allows_them": {"Raman": "10A1 + 7B1", "Raman and infrared": "10B2 + 18E", "neither Raman nor infrared": "6A2"}, "mean_electronic_permittivity": 3.14}, "ground_state": {"method": "r²SCAN", "program": "dft", "energy_above_hull_meV_per_atom": 0, "magnetic_order": "none"}, "notes_on_the_results": {"notes": ["The line at 252 cm⁻¹ is 73% as strong as the strongest, so the calculation's error could make them change places.", "In the vibration at 762 cm⁻¹, with the largest move of an atom taken as 0.1 Å, the first-order changes of length include −0.01 to +0.10 Å for Ge–O (1.72 to 1.80 Å long, and changing most at 1.76), −0.07 Å for Zn–O (1.97 Å long) and −0.04 to +0.01 Å for Ba–O (2.67 to 3.00 Å long, and changing most at 2.67).", "For the three strongest lines, the sites with at least 15% of the kinetic energy are: O3 (71%) and O2 (25%) in the A1 line at 762 cm⁻¹; O2 (52%) and O3 (28%) in the E line at 252 cm⁻¹; O3 (45%), O1 (35%) and Ge (19%) in the A1 line at 500 cm⁻¹. An element's sites are numbered in the structure's order.", "Polar modes are given at their transverse frequencies, with only the Raman area that is scattered within about 15 cm⁻¹ of those. Their longitudinal and oblique waves scatter at other frequencies, up to 847 cm⁻¹, and are left out of the lines, the total and the shares.", "A separate calculation of its harmonic spectrum, by frozen waves, found no imaginary mode at its own wavevectors."]}, "run_times": {"this_property": ["r²SCAN DFPT Γ-point phonons, permittivity and Born charges with their ground state (24 atoms, 24 k-points, further k-points of its own for the field's response): 79 s on 16 vCPUs (AMD EPYC).", "r²SCAN DFPT Raman tensors and χ⁽²⁾ with their ground state (24 atoms, 12 k-points, 36-point k-mesh for the density and further k-points of its own for the field's response): 2.4 min on 16 vCPUs (AMD EPYC).", "Together these used 60 vCPU-minutes."]}}